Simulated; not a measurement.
{"formula": "Na4Bi3VSe8", "space_group": "R-3m", "property": "magnetic ground state among collinear orders", "method": {"name": "r²SCAN+rVV10", "program": "dft", "known_error": "On insulators without a U in our tests, it told rightly whether a magnet has a net moment or is an antiferromagnet in 124 of 135, missed measured ordered moments by 0.4 μB on average, and gave an order to 9 of 22 that really have none. Its competing phases and elements may have used any of our builds. Put on one zero, their energies agreed within 0.13 meV per atom in nine of ten, but about one magnetic run in fifty ended in another state."}, "notes": ["The moments are spins alone, and a site's is that within a sphere whose radius is about 0.4 of its atom's shortest bond.", "The values with spin–orbit coupling rest on a further run, with no atom moved and the spins started along c. All the others leave it out.", "Without spin–orbit coupling, the gap in r²SCAN+rVV10 of a compound of Pb, Bi or Po can be far wider than the real one, as it is in PbTe and Bi₂Te₃."], "caution": "Some of these results are doubtful; see the notes after them.", "values": {"magnetic_order": "ferromagnetic", "kind_of_order_is_decided_in_this_method": false, "net_moment_μB_per_formula_unit": 2.0, "magnetisation_T": 0.058, "site_moments_μB": {"V": 1.95}, "with_spin_orbit": {"sizes_of_spin_moments_μB": {"V": 1.95}, "net_spin_moment_μB_per_formula_unit": 1.99}, "without_it_on_the_same_k_points": {"sizes_of_spin_moments_μB": {"V": 1.95}, "net_spin_moment_μB_per_formula_unit": 2.0}, "list_of_orders_from_another_structure_or_filling": [{"order": "spins opposed in 2/3 of the V–V pairs at 8.19 Å and 2/3 at 8.37 Å", "energy_meV_per_magnetic_atom": -60}, {"order": "spins opposed in none of the V–V pairs at 8.19 Å and all at 8.37 Å", "energy_meV_per_magnetic_atom": -60}, {"order": "spins opposed in 2/3 of the V–V pairs at 8.19 Å and 1/3 at 8.37 Å", "energy_meV_per_magnetic_atom": -59}, {"order": "parallel spins", "energy_meV_per_magnetic_atom": 0}]}, "structure": {"cell": {"a": 8.186, "c": 20.777}, "sites": [["Na", "3a", 0, 0, 0], ["Na", "9e", 0.5, 0, 0], ["Bi", "9d", 0.5, 0, 0.5], ["V", "3b", 0, 0, 0.5], ["Se", "6c", 0, 0, 0.2492], ["Se", "18h", 0.1527, 0.8473, 0.5752]], "relaxed_in": "r²SCAN+rVV10", "starting_structure": "a calculated one from the Alexandria database"}, "ground_state": {"method": "r²SCAN+rVV10", "program": "dft", "energy_above_hull_meV_per_atom": 30}, "notes_on_the_results": {"notes": ["Opposed spins lay about as low or lower in the rougher runs, and that order may not have been relaxed in the structure by which parallel spins then gained, so the kind of order isn't decided.", "By their coarse meshes of k-points, the list's energies can be several meV off.", "This is the lowest state found from seven collinear starts. The list's distances and energies, per V, are from rougher runs with fewer k-points, on the structure to which parallel spins first relaxed. With the two compared states relaxed and with the full k-points, the best other state lies 5.9 meV per V higher. The list leaves out the state without moments, which lies at +1394. In the list, the state at 0 is a metal.", "Parallel spins gain 72 meV per V on leaving the crystal's symmetry, under which the electrons share a degenerate level's orbitals equally. That comes from filling some of those orbitals rather than others, together with the distortion, and mostly from the filling if the atoms hardly move.", "A distortion to a lower symmetry strains the crystal by up to 0.3% and shifts atoms by up to 0.01 Å, which is averaged out in the structure that is given.", "The list is from before parallel spins gained 72 meV per V, so its differences hold much of that gain, and aren't couplings of the spins."]}}